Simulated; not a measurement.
{"formula": "CsCdPO4", "space_group": "P2_1", "property": "Bader charges", "method": {"name": "r²SCAN, with Bader's analysis of the density", "program": "our DFT code", "known_error": "In our tests on over 100 crystals, our DFT code's and VASP's mean charges of an element differed by 0.01 e in the median, and by about 0.3 e at most, in perchlorates, where our DFT code's match a calculation with all the electrons."}, "notes": ["A Bader charge is not an oxidation state: in a salt it's usually smaller, and in an alloy it also counts how the atoms share the space.", "Our own script averages the atoms' charges, and gives any maximum of the density on a bond between two like atoms of a non-metal or metalloid to those atoms.", "The remaining notes are on the crystal's structure and ground state.", "The gap in r²SCAN is typically 20 to 30% too narrow, by our tests."], "structure": {"cell": {"a": 9.136, "b": 5.669, "c": 9.546, "beta": 90.18}, "sites": [["Cs", "2a", 0.1807, 0, 0.4847], ["Cs", "2a", 0.3219, 0.9569, 0.9844], ["Cd", "2a", 0.0949, 0.4502, 0.1628], ["Cd", "2a", 0.4272, 0.5101, 0.6584], ["P", "2a", 0.1019, 0.4498, 0.8109], ["P", "2a", 0.4159, 0.4709, 0.3068], ["O", "2a", 0.0486, 0.0736, 0.1833], ["O", "2a", 0.079, 0.1863, 0.774], ["O", "2a", 0.1826, 0.4722, 0.9528], ["O", "2a", 0.1954, 0.5659, 0.6951], ["O", "2a", 0.2512, 0.5163, 0.3322], ["O", "2a", 0.4375, 0.2558, 0.2095], ["O", "2a", 0.4887, 0.6892, 0.2418], ["O", "2a", 0.4911, 0.3994, 0.4472]], "relaxed_in": "r²SCAN", "starting_structure": "a measured one from the Crystallography Open Database"}, "values": {"mean_charges_e": {"Cs": 0.9, "Cd": 1.36, "P": 3.85, "O": -1.53}, "mean_basin_volumes_Å3": {"Cs": 35.8, "Cd": 17.2, "P": 2.9, "O": 16.9}}, "ground_state": {"method": "r²SCAN", "program": "our DFT code", "energy_above_hull_meV_per_atom": 0, "magnetic_order": "none"}, "run_times": {"this_property": ["Our DFT code, r²SCAN single point with Bader charges (28 atoms, 80 k-points): 32 s on 16 vCPUs (AMD EPYC)."]}}